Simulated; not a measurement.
{"formula": "SrBiAlS4", "space_group": "P2_1/m", "property": "band gap under pressure", "method": {"name": "r²SCAN+rVV10, from cells of slightly less and more volume with the shape and atoms relaxed, at 0 K", "program": "dft", "known_error": "In our tests of r²SCAN on nine mostly stiff crystals without moments, the gap's dE/d ln V was on average 1.0 eV from the measured one and its dE/dP 7 meV per GPa, though a soft crystal's error per GPa can be many times that."}, "notes": ["The slopes leave out spin–orbit coupling, which can change them.", "The remaining notes are on the crystal's structure and ground state.", "Without spin–orbit coupling, the gap in r²SCAN+rVV10 of a compound of Pb, Bi or Po can be far wider than the real one, as it is in PbTe and Bi₂Te₃.", "With spin–orbit coupling a gap in r²SCAN+rVV10 is usually too narrow, so it needn't be nearer the real one than the gap without."], "caution": "Some of these results are doubtful; see the notes after them.", "structure": {"cell": {"a": 6.597, "b": 6.722, "c": 8.035, "beta": 107.67}, "sites": [["Sr", "2e", 0.2431, 0.25, 0.4406], ["Bi", "2e", 0.2717, 0.25, 0.9574], ["Al", "2e", 0.7336, 0.25, 0.8114], ["S", "2e", 0.9396, 0.25, 0.0887], ["S", "2e", 0.9374, 0.25, 0.6372], ["S", "4f", 0.495, 0.0043, 0.2421]], "relaxed_in": "r²SCAN+rVV10", "starting_structure": "a calculated one from the Alexandria database"}, "values": {"gap_slope_with_pressure_meV_per_GPa": -3.3, "gap_slope_with_log_volume_eV": 0.11, "least_direct_gap_slope_with_log_volume_eV": 1.54, "hydrostatic_bulk_modulus_GPa": 33.5}, "ground_state": {"method": "r²SCAN+rVV10", "program": "dft", "energy_above_hull_meV_per_atom": 71, "band_gap_eV": 2.12, "band_gap_with_spin_orbit_eV": 1.71, "magnetic_order": "none"}, "notes_on_the_results": {"notes": ["With 2% less and more volume (steps of 0.02 in ln V), and the shape and atoms relaxed, the pressure changes by +0.73 and −0.61 GPa, which is a bulk modulus of 33.5 GPa. Each 1% of volume changes a by 0.34%, b by 0.47% and c by 0.19%, and the angles too.", "The r²SCAN+rVV10 gap changes by −3 meV when squeezed and by +1 meV when stretched, so dE/d ln V is 0.11 eV and dE/dP is −3.3 meV per GPa. The two sides differ, so that slope is rough.", "The least direct gap changes by −28 meV when squeezed and by +33 meV when stretched, so its dE/d ln V is 1.54 eV and its dE/dP is −46.0 meV per GPa.", "A small strain leads to a lower energy, so the structure may be unstable, and these results are for it with its symmetry kept.", "A slope of under 1 eV in the volume is within the method's error, so even its sign is unsure."]}, "run_times": {"this_property": ["r²SCAN+rVV10 relaxation in a fixed cell, 9 runs (14 atoms, 120 k-points): from 10 s (4 steps) to 26 s (5 steps) on 16 vCPUs, summing to 2.8 min.", "r²SCAN+rVV10 single point with band energies, 3 runs (14 atoms, bands at 52 k-points): from 6 s to 13 s (both of those: 30 k-points) on 16 vCPUs (Intel Xeon), summing to 27 s.", "Together these used 52 vCPU-minutes."]}}